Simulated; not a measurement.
{"property": "capture of carriers at a defect's level", "host": "β-Ga₂O₃", "formula": "Ga2O3", "space_group": "C2/m", "defect": "Li on a site of Ga next to Ti on a site of Ga", "symbol": "Li_Ga–Ti_Ga", "level": "(+2/+1)", "lies_on": "site 1 of Ga's 2 kinds (4 O at a mean 1.84 Å in the crystal) and site 2 of Ga's 2 kinds (6 O at a mean 2.00 Å in the crystal)", "method": "Every value is calculated by DFT, and not measured, in our plane-wave PAW DFT code. Each is under its method's name: the screened hybrid HSE06; DD-r²SCAN, which is r²SCAN with a share of 1/ε∞ = 0.265 of unscreened exact exchange; the middle-range hybrid HISS; or plain r²SCAN, whose gap is too narrow. The cell has 170 sites, on r²SCAN's lattice, with one mean-value k-point and smooth cutoffs centred on 510 eV (HSE06 and HISS) and 540 eV (DD-r²SCAN and r²SCAN). Each charge's start came from a search of many sites, shapes and spins in r²SCAN and HSE06, on an earlier build. HSE06 relaxed those starts. To find two states that a downhill path joins, one charge's structure is then given the other charge and relaxed. Each method relaxed both states at those spins, and followed each along the line through the minima, with closed shells kept unpolarised. Lower electronic states were searched for at both minima's structures, and not at the other points. The points take a looser SCF tolerance than the default, which moved a test's energy by under 0.2 meV. Where the carrier leaves its orbital on the defect, the difference of the two curves is extended as a straight line. Levels have Kumagai and Oba's correction (Phys. Rev. B 89, 195205), and count from that method's own band edges. The ions beyond the cell are added, as a second vibration that a point charge displaces, to the relaxation energies, Huang–Rhys factors, light, barriers and cross-sections. Cross-sections follow Alkauskas, Yan and Van de Walle (Phys. Rev. B 90, 075202), on each method's anharmonic curves. All take HSE06's electron–phonon coupling with the bands within 26 meV of the edge, uncorrected for the cell's charge, and a point charge's Sommerfeld factor at HSE06's harmonic mean mass. That analysis is by our own code. There is no spin–orbit coupling, dispersion term, vibrational entropy or narrowing of the gap by vibrations.", "lab_check": {"result": "This kind missed most of the marks that were set before it was compared with measurements. Only its levels passed. The figures are HSE06's, mostly for Si, Ge and GaN, and no gate oxide or silicon nitride was checked.", "levels": "Passed in HSE06 and DD-r²SCAN, and missed in the other two. 55 of 57 were found, and missed by 0.13 eV on average (10% of the gap), and by up to 0.67. DD-r²SCAN's missed by 0.13, HISS's by 0.18 and r²SCAN's by 0.28. Differences within a host missed by 0.14 eV, which is 90% of their mean size, though those over 0.2 eV had the right sign in 93% of pairs. The only three in oxides (Ga₂O₃ and ZnO) were all about 0.4 eV too shallow (34 to 71% of their depth). HSE06's gaps of GaN and AlN are 8% too narrow, and the other hybrids' 5 to 16% too wide. Oxides' gaps may be further off.", "relaxation_energies": "Missed. 20 were too large by 0.17 eV on average (53% of the measured mean), as an offset and not a factor, and the other hybrids' were larger still. In GaN about 0.07 eV of that comes from how the measured ones are defined. Changes within a host were good to 28%, and those over 0.1 eV had the right sign in 96% of pairs. Ten phonon energies were 37% too low, largely as they leave out the ions beyond the cell.", "light": "Missed. All 16 energies were too low, by 0.45 eV on average (17%; DD-r²SCAN's missed by 12% and HISS's by 11%) and by up to 1.3 in ZnO, though changes over 0.2 eV within a host all had the right sign. Ten widths in GaN were within 11% on average, but their order was unreliable.", "cross_sections": "Missed badly. 30 of 44 got a value. The 16 that release under three times their relaxation energy were off by a median factor of 10, and by up to 10⁵. The other 14 were off by a median factor of about 6,000, and by up to 10¹⁰ or more, nearly all too low, as were all 7 at attractive centres.", "barriers": "Missed. The cross-sections' own had a value for only 11, which missed by 0.02 eV on average, or as much as their size. Of the 16 classical barriers on the curves, 8 were under 0.1 eV, and the rest were 0.12 to 2.3 eV. So a high barrier or a small cross-section here doesn't show that the real capture is slow."}, "known_error": "A random sample, of 69 levels of 25 defects, was repeated in HSE06 in a cell about twice as large, at one k-point. In gaps over 2 eV the levels moved by 0.3% of the gap on average, the relaxation energies by 1.5% of their mean and the barriers by 5% of theirs. In narrower gaps those were 1.3%, 7% and 27%, the last mostly in a few cases. Cross-sections typically moved under twofold, but at worst by over 10⁵ (in Ge). By the later, fuller set of those repeats, about one in nine distances between the minima, and one in seven Huang–Rhys factors, moved by 10% or more. Searching 26 crossings in all coordinates changed their barriers by about 20% of their mean, and lowered 5 by over 0.1 eV. In a small cell, VASP's HSE06 repeated 172 sums of the two relaxation energies to 0.3% of their mean in the wider gaps, and to 0.5% in the narrower. In one more it ended in another electronic state, and was 55% higher. A barrier that rests on an extended curve is rough. Searching 61 defects again, with three times the random moves, found a lower state at 7 of their 183 stable charges (4%).", "definitions": "Q is the mass-weighted distance along the straight line from the higher charge's minimum (x = 0) to the lower's (x = 1). A charge's relaxation energy is its energy at the other's structure above its own minimum. Its phonon energy is from the cell's curvature along Q about that minimum, and its Huang–Rhys factor counts the phonons in its relaxation. A barrier on the curves is the least classical energy at which the two states meet, with the carrier at its band's edge. Tunnelling or a crossing off the line can make a real activation energy far lower, and a repulsive centre's field adds to it. Marcus's is (released − λ)²/4λ, for the mean relaxation energy λ, where the two are within twofold. A capture is inverted if it releases more than the final charge's relaxation energy. Light's energies are vertical ones, between the level and that band's edge. They're given where they lie in the gap and both charges keep the carrier on the defect, and don't show that it glows. A width is at half height, for a Gaussian. It takes one vibration along the line for all those in the cell, and so is narrower than they would give wherever soft and stiff ones both take part. A cross-section is for direct capture by many phonons alone, into one final structure, and is the coefficient over √(3kT/m), with the density-of-states mass. It leaves out capture through excited or hydrogen-like states, other vibrations, Auger capture and light, so a real one can be far larger. The carrier is taken to be in its band, though many oxides trap holes by themselves. A host's atom between the sites, with an empty site beside it, has sometimes just swung aside by about 1 Å, with its bonds whole. A small v is a vacancy.", "notes_with_values_in_HSE06_unless_they_name_another_method": ["In this host HSE06 traps a hole with no defect, about 0.24 eV from its band's edge. So a defect binds one only by as much as its level is deeper than that.", "Some of these results are doubtful; see the notes after them."], "band_gap_eV": {"HSE06": 4.21, "DD-r²SCAN": 5.54, "HISS": 5.39, "r²SCAN": 3.02}, "level_above_valence_band_eV": {"HSE06": 0.12, "DD-r²SCAN": 0.78, "HISS": 0.57}, "distance_between_the_minima_u½Å": {"HSE06": 2.44, "DD-r²SCAN": 2.79, "HISS": 2.95}, "longest_move_of_an_atom_Å": {"HSE06": 0.26, "DD-r²SCAN": 0.22, "HISS": 0.21}, "part_of_each_relaxation_energy_from_ions_beyond_the_cell_eV": 0.3, "states": [{"charge": 2, "net_spin_μB": 3, "structure_in_HSE06": "One Li lies on a 4-fold site of Ga, with 4 O at 1.84 to 1.93 Å. One Ti lies on a 6-fold site of Ga, with 6 O at 1.75 to 2.22 Å. Those two atoms are 3.23 Å apart.", "relaxation_is_a_rough_one_from_an_extended_curve_in": "HSE06, DD-r²SCAN and HISS", "relaxation_energy_eV": {"HSE06": 1.09, "DD-r²SCAN": 1.28, "HISS": 1.3}, "phonon_energy_meV": {"HSE06": 35, "DD-r²SCAN": 32, "HISS": 31}, "Huang_Rhys_factor": {"HSE06": 26.0, "DD-r²SCAN": 34.0, "HISS": 36.0}}, {"charge": 1, "net_spin_μB": 2, "structure_in_HSE06": "One Li lies on a 4-fold site of Ga, with 4 O at 1.84 to 1.95 Å. One Ti lies on a 6-fold site of Ga, with 6 O at 1.75 to 2.22 Å. Those two atoms are 3.24 Å apart.", "relaxation_energy_eV": {"HSE06": 1.44, "DD-r²SCAN": 1.49, "HISS": 1.56}, "phonon_energy_meV": {"HSE06": 38, "DD-r²SCAN": 37, "HISS": 37}, "Huang_Rhys_factor": {"HSE06": 34.0, "DD-r²SCAN": 36.0, "HISS": 38.0}}], "electron_capture": {"reaction": "Li_Ga–Ti_Ga(+2) + e⁻ → Li_Ga–Ti_Ga(+1)", "centre": "attractive", "energy_released_eV": {"HSE06": 4.09, "DD-r²SCAN": 4.76, "HISS": 4.82}, "barrier_rests_on_an_extended_curve_in": "HSE06, DD-r²SCAN and HISS", "Marcus's_barrier_eV": {"HSE06": 1.58, "DD-r²SCAN": 2.06, "HISS": 2.01}, "emitted_light_eV": {"HSE06": 2.65, "DD-r²SCAN": 3.27, "HISS": 3.26}, "its_width_at_0_K_eV": {"HSE06": 0.68, "DD-r²SCAN": 0.62, "HISS": 0.61}, "doubts_on_the_cross_section": "The coupling along the line is very weak, as it is where symmetry forbids it, so other vibrations, or a band just past the edge, may carry the capture. An attractive centre often captures much faster through its hydrogen-like states.", "direct_multiphonon_cross_section_at_300_K_cm²": {"HSE06": "under 1e-24", "DD-r²SCAN": "under 1e-24", "HISS": "under 1e-24"}, "in_HSE06": {"coupling_eV_per_u½Å": 0.0008, "coupling_taken_at": "Li_Ga–Ti_Ga(+2)", "Sommerfeld_factor_at_300_K": 15.0}}, "hole_capture": {"reaction": "Li_Ga–Ti_Ga(+1) + h⁺ → Li_Ga–Ti_Ga(+2)", "centre": "repulsive", "energy_released_eV": {"HSE06": 0.12, "DD-r²SCAN": 0.78, "HISS": 0.57}, "barrier_rests_on_an_extended_curve_in": "HSE06 and DD-r²SCAN", "barrier_on_the_curves_eV": {"DD-r²SCAN": 0.05}, "Marcus's_barrier_eV": {"HSE06": 0.26, "DD-r²SCAN": 0.07, "HISS": 0.13}, "absorbed_light_that_frees_the_carrier_eV": {"HSE06": 1.56, "DD-r²SCAN": 2.27, "HISS": 2.13}, "doubts_on_the_cross_section": "A point charge overstates the repulsion of so heavy or weakly screened a carrier.", "direct_multiphonon_cross_section_at_300_K_cm²": {"HSE06": 4.6e-23, "DD-r²SCAN": 6e-20, "HISS": 5.3e-21}, "its_range_among_the_hybrids_in_decades": 3.1, "in_HSE06": {"coupling_eV_per_u½Å": 0.031, "coupling_taken_at": "Li_Ga–Ti_Ga(+2)", "Sommerfeld_factor_at_300_K": 1.4e-05, "coefficient_at_300_K_cm³_per_s": 2.8e-16, "cross_section_cm²": {"150 K": "under 1e-24", "450 K": 1.9e-21}, "its_activation_energy_near_300_K_eV": 0.27}}, "agreement_between_methods": {"the_level_lies": {"in the gap's lower half": "HSE06, DD-r²SCAN and HISS"}, "the_lower_barrier_on_the_curves_is": {"the hole's": "HSE06, DD-r²SCAN and HISS"}, "the_electron's_capture_is": {"inverted": "HSE06, DD-r²SCAN and HISS"}, "the_hole's_capture_is": {"not inverted": "HSE06, DD-r²SCAN and HISS"}, "range_of_λ_among_the_hybrids_as_percent_of_its_mean": 12}, "atoms_in_HSE06": {"orbital_that_takes_the_carrier": "By Löwdin's projections at x = 0.5 and one k-point, which can make like atoms differ, it has 41% on O10 (mostly p) and 34% on O11 (mostly p), and 46% on the half of the atoms that is furthest from the defect.", "bonds_and_near_distances_that_change_most_Å_from_+2_to_+1": ["O10–O11 2.33 → 2.82", "Ga1–O10 2.095 → 1.954", "Ga6–O11 2.041 → 1.932", "Ga5–O10 1.911 → 1.834", "Ga4–O10 1.909 → 1.833", "Ga3–O11 1.906 → 1.836", "Ga2–O11 1.905 → 1.836"], "columns": "atom | place at x = 0, in Å from the defect's middle | move to x = 1, in Å | moments at x = 0 and 1, in μB | Bader charges likewise", "nearest_atoms": ["Li1 | 0.02 0.72 1.45 | -0.06 0.00 0.00 | 0.01 0.01 | 0.89 0.89", "Ti1 | -0.02 -0.72 -1.45 | 0.00 0.00 -0.01 | 0.00 0.00 | 2.42 2.41", "O1 | -0.29 0.68 -0.44 | 0.00 0.00 -0.01 | 0.01 0.01 | -1.21 -1.21", "O2 | -1.25 0.72 2.78 | -0.06 0.00 0.00 | 0.00 0.00 | -1.37 -1.37", "O3 | -0.30 -2.26 -0.36 | 0.01 -0.01 -0.01 | 0.01 0.01 | -1.29 -1.29", "O4 | 1.11 2.26 1.78 | -0.01 -0.01 0.01 | 0.78 0.77 | -0.82 -0.82", "O6 | 1.91 -0.80 -1.18 | 0.00 0.00 0.00 | 0.01 0.01 | -1.31 -1.32", "O7 | -1.88 -0.80 -2.21 | 0.00 0.00 0.00 | 0.00 0.00 | -1.34 -1.34", "O8 | 0.17 0.70 -2.98 | 0.00 -0.01 0.00 | 0.00 0.00 | -1.35 -1.35", "O9 | 0.16 -2.33 -2.96 | 0.00 0.00 -0.01 | 0.00 0.00 | -1.35 -1.36", "Ga1 | -2.99 0.72 2.03 | -0.09 0.00 -0.03 | 0.00 0.00 | 2.04 2.04", "O10 | -5.08 0.72 1.90 | 0.07 0.00 -0.22 | 0.49 0.00 | -1.01 -1.33", "Ga2 | -4.59 -0.84 4.69 | -0.05 0.04 0.02 | 0.00 0.00 | 1.98 1.98", "Ga3 | -4.60 2.29 4.69 | -0.04 -0.04 0.02 | 0.00 0.00 | 1.98 1.98", "O11 | -5.55 0.72 4.17 | -0.07 0.00 0.25 | 0.41 0.00 | -1.07 -1.34", "Ga4 | -6.06 2.28 1.40 | 0.06 -0.05 -0.02 | 0.01 0.00 | 1.98 1.98", "Ga5 | -6.06 -0.85 1.39 | 0.06 0.05 -0.01 | 0.01 0.00 | 1.98 1.98", "Ga6 | -7.59 0.72 4.05 | 0.07 0.00 0.03 | 0.00 0.00 | 2.05 2.05"]}, "curves_in_HSE06": {"columns": "x | Q in u½Å | the cell's energy in eV above its own minimum, of Li_Ga–Ti_Ga(+2) | of Li_Ga–Ti_Ga(+1). Brackets mark a point that the curve leaves out, as one charge's electrons are changing their state there or before it, and a dash one that wasn't obtained.", "points": ["-1.37 | -3.35 | 2.650 | –", "-1.08 | -2.63 | 1.452 | –", "-0.76 | -1.86 | 0.642 | –", "-0.42 | -1.04 | 0.179 | (1.838)", "0.00 | 0.00 | 0.000 | 1.140", "0.25 | 0.61 | 0.051 | 0.622", "0.50 | 1.22 | 0.184 | 0.269", "0.75 | 1.83 | (0.355) | 0.066", "1.00 | 2.44 | (0.441) | 0.000", "1.36 | 3.33 | (0.568) | 0.132", "1.78 | 4.34 | (1.000) | 0.589", "2.21 | 5.40 | – | 1.388", "2.68 | 6.55 | – | 2.588"]}, "host_crystal": {"primitive_cell_Å": ["0.0000 3.0398 0.0000", "-1.3888 0.0000 5.6410", "6.1283 -1.5199 0.0022"], "supercell_matrix": [[-2, -2, -1], [-4, 1, 0], [1, -1, -2]], "nearest_image_Å": 12.6, "means_over_directions_in_r²SCAN": {"optical_permittivity": 3.78, "static_permittivity": 11.0, "mean_longitudinal_optical_phonon_meV": 80}, "masses_of_one_band_and_valley_in_HSE06": {"electron": {"density_of_states": 0.27, "harmonic_mean": 0.27}, "hole": {"density_of_states": 3.7, "harmonic_mean": 3.6}}}, "notes_on_the_results": {"notes_with_values_in_HSE06_unless_they_name_another_method": ["This Li_Ga–Ti_Ga(+2) lies 0.42 eV above the lowest that was found at that charge, and so is metastable. The level between the two charges' lowest states is at 0.54 eV from the valence band's edge.", "In r²SCAN a carrier spread over the cell on relaxing, so there are no values."]}, "run_times": ["HSE06 relaxation and search for lower electronic states in our DFT code, 4 runs (170 atoms): 30 to 41 s each on one H100.", "HSE06 in our DFT code: both charges' relaxations, the points of both curves, and the searches for lower electronic states (170 atoms): 220 s on one H100.", "HSE06 relaxation of the perfect supercell, and band edges in the primitive cell, in our DFT code (170 atoms): 19 s on one H200.", "HSE06 electron–phonon couplings with the band edges in our DFT code (170 atoms): 132 s on one H100.", "DD-r²SCAN in our DFT code: both charges' relaxations, the points of both curves, and the searches for lower electronic states (170 atoms): 373 s on one H100.", "DD-r²SCAN relaxation of the perfect supercell, and band edges in the primitive cell, in our DFT code (170 atoms): 17 s on one H200.", "HISS in our DFT code: both charges' relaxations, the points of both curves, and the searches for lower electronic states (170 atoms): 451 s on one H100.", "HISS relaxation of the perfect supercell, and band edges in the primitive cell, in our DFT code (170 atoms): 51 s on one H200.", "r²SCAN in our DFT code: both charges' relaxations, the points of both curves, and the searches for lower electronic states (170 atoms): 1,554 s on 32 vCPUs (AMD EPYC 9755).", "r²SCAN relaxation of the perfect supercell, and band edges in the primitive cell, in our DFT code (170 atoms): 20 s on 32 vCPUs (AMD EPYC)."]}